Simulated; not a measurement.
{"formula": "PdSiSb", "space_group": "P2_1/c", "property": "relaxed structure and formation energy", "method": {"name": "r²SCAN", "program": "dft", "known_error": "On compounds other than oxides and halides in our tests, it missed measured formation enthalpies by 0.06 eV per atom and volumes by 1.6% on average. Its competing phases and elements may have used any of our builds. Put on one zero, their energies agreed within 0.13 meV per atom in nine of ten, but about one magnetic run in fifty ended in another state."}, "notes": ["A learned potential took the relaxation's first steps, and DFT finished it. No distortion of lower symmetry was looked for, except any that an order of spins or orbitals brings, so the crystal may be unstable against one.", "The values with spin–orbit coupling rest on a further run, with no atom moved. All the others leave it out.", "The hull is built from a list of measured and predicted phases of these elements, in the same method. Most of those were relaxed by a learned potential and then loosely by DFT, which in a few left the potential's cell as it was.", "In our tests the cohesive energies of 22 transition metals missed by 0.4 eV per atom on average, and a compound carries its elements' errors in proportion.", "The states at the Fermi level are averaged over about 0.1 eV.", "The formation energy is relative to fcc Pd (ferromagnetic in r²SCAN, unlike the real metal; the moments lower that metal by about 10 meV per Pd atom), diamond Si and rhombohedral Sb."], "values": {"formation_energy_eV_per_atom": -0.253, "energy_above_hull_meV_per_atom": 90, "cohesive_energy_eV_per_atom": 4.02, "band_gap_eV": 0.0, "states_at_fermi_level_per_eV_per_atom": 0.07, "unenhanced_sommerfeld_coefficient_mJ_per_K2_per_mol_of_atoms": 0.17, "density_g_per_cm3": 7.24, "volume_Å3_per_atom": 19.59, "magnetic_order": "none", "formation_energy_with_spin_orbit_eV_per_atom": -0.251, "band_gap_with_spin_orbit_eV": 0.0, "states_at_fermi_level_with_spin_orbit_per_eV_per_atom": 0.07, "dimensions_of_bonding": 3, "is_polar": false, "nearest_neighbours_Å": {"Pd–Si": 2.43, "Si–Sb": 2.62}, "neighbours": {"Pd": "3 Si (1 at 2.43, 1 at 2.44 and 1 at 2.45 Å), 3 Sb (1 at 2.70 and 2 at 2.71 Å) and 1 Pd at 2.85 Å", "Si": "3 Pd (1 at 2.43, 1 at 2.44 and 1 at 2.45 Å) and 3 Sb (1 at 2.62, 1 at 3.25 and 1 at 3.35 Å)", "Sb": "3 Si (1 at 2.62, 1 at 3.25 and 1 at 3.35 Å) and 3 Pd (1 at 2.70 and 2 at 2.71 Å)"}, "shortest_distances_of_other_pairs_Å": {"Si–Si": 3.52, "Sb–Sb": 3.62}, "lowest_mixture_of_other_formulas": [{"formula": "PdSb2", "space_group": "Pa-3", "share_of_atoms": 0.5, "formation_energy_eV_per_atom": -0.344, "structure_is_from": "the Materials Project"}, {"formula": "Pd2Si", "space_group": "P-62m", "share_of_atoms": 0.25, "formation_energy_eV_per_atom": -0.683, "structure_is_from": "the Materials Project"}, {"formula": "Si", "share_of_atoms": 0.25}], "energy_above_that_mixture_meV_per_atom": 90}, "structure": {"cell": {"a": 6.594, "b": 6.392, "c": 6.468, "beta": 120.42}, "sites": [["Pd", "4e", 0.2138, 0.0137, -0.0046], ["Si", "4e", 0.1528, 0.1406, 0.3169], ["Sb", "4e", 0.3371, 0.6219, 0.1787]], "relaxed_in": "r²SCAN", "before_relaxation": {"source": "a guess, made by putting other elements into a known structure and scaling its cell", "space_group": "P2_1/c", "cell": {"a": 6.494, "b": 6.398, "c": 6.525, "beta": 119.82}, "sites": [["Pd", "4e", 0.2225, 0.0062, 0.0013], ["Si", "4e", 0.1567, 0.1419, 0.3227], ["Sb", "4e", 0.3393, 0.6259, 0.185]]}}, "notes_on_the_results": {"notes": ["Another structure of this formula, one built by analogy with a form of PtSiSb, in space group Pbca, lies 13 meV per atom below the crystal. That structure has a formation energy of −0.266 eV per atom and 19.5 Å³ per atom, and is listed with 24 atoms in its primitive cell. On its own mesh of k-points, that structure's gap is zero in r²SCAN.", "No lower state came from starting with parallel spins.", "It has no gap, as the valence and conduction bands overlap, by at least 0.49 eV.", "With spin–orbit coupling it has no gap, as the valence and conduction bands overlap by at least 0.45 eV. Without it there is none, as they overlap by at least 0.49 eV. The two overlaps come from different k-points, so a change in them needn't all be the coupling's."]}, "run_times": {"relaxation_and_ground_state": ["The learned potential PET-MAD, first guess at the structure, which DFT may not use (12 atoms): 13 s on 4 vCPUs (AMD EPYC).", "r²SCAN single point, 2 runs (12 atoms): 19 s (144 k-points, light settings) and 22 s (36 k-points, spin-polarised) on 4 vCPUs (Intel Xeon).", "r²SCAN single point, 3 runs (12 atoms): from 7 s to 8 s (both of those: 144 k-points, spin-polarised, light settings) on 16 vCPUs (AMD EPYC), summing to 23 s.", "r²SCAN relaxation, 2 runs (12 atoms): 9 s (96 k-points, 8 steps) and 11 s (180 k-points, 6 steps) on 16 vCPUs (AMD EPYC).", "r²SCAN single point with band energies, 3 runs (12 atoms, 180 k-points): from 6 s (bands at 25 k-points) to 18 s (bands at 272 k-points) on 16 vCPUs (AMD EPYC), summing to 32 s.", "r²SCAN single point with density of states (12 atoms, 96 k-points, 768-point k-mesh for the density of states): 8 s on 16 vCPUs (AMD EPYC).", "r²SCAN+SOC single point with density of states (12 atoms, 96 k-points, 768-point k-mesh for the density of states): 32 s on 16 vCPUs (AMD EPYC).", "r²SCAN+SOC single point with band energies (12 atoms, 96 k-points, bands at 15 k-points): 32 s on 16 vCPUs (Intel Xeon).", "Together these used 43 vCPU-minutes."]}}